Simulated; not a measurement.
{"formula": "Sr2RhPt3Ga4", "space_group": "P-4m2", "property": "plasma frequency and Fermi velocity", "method": {"name": "r²SCAN", "program": "The DFT code and BoltzTraP2 26.3.1", "known_error": "In our tests on 28 metals, its plasma frequencies missed the measured ones by 13% in the median and were mostly too high, most of all in the magnets Fe and FeSn, at 1.7 and 2.6 times the measured."}, "notes": ["BoltzTraP2 interpolated the bands from 115 irreducible k-points. The sums over the Fermi surface are at 300 K, without spin–orbit coupling. The plasma frequency is Drude's, unscreened. All electrons are taken to have one mean free path λ, which isn't calculated. Correlations that make electrons heavier are left out."], "structure": {"cell": {"a": 4.333, "c": 10.361}, "sites": [["Sr", "2g", 0, 0.5, 0.2454], ["Rh", "1a", 0, 0, 0], ["Pt", "1b", 0.5, 0.5, 0], ["Pt", "2g", 0, 0.5, 0.6307], ["Ga", "1c", 0.5, 0.5, 0.5], ["Ga", "1d", 0, 0, 0.5], ["Ga", "2g", 0, 0.5, 0.8768]], "relaxed_in": "r²SCAN", "starting_structure": "a calculated one from the Alexandria database"}, "values": {"plasma_frequency_eV": 4.04, "rms_fermi_velocity_1e5_m_per_s": 5.68, "resistivity_times_mean_free_path_1e-16_ohm_m2": 18.2, "lowest_plasma_frequency_eV": 3.29, "highest_plasma_frequency_eV": 4.36, "resistivity_times_mean_free_path_along_best_axis_1e-16_ohm_m2": 15.1, "resistivity_times_mean_free_path_along_worst_axis_1e-16_ohm_m2": 31.0}, "ground_state": {"method": "r²SCAN", "program": "dft", "energy_above_hull_meV_per_atom": 0, "magnetic_order": "none"}, "notes_on_the_results": {"notes": ["The plasma frequency is 4.36 eV in the ab plane and 3.29 along c, with a root mean square of 4.04. On their own k-mesh, these sums have 0.38 states per eV and atom at the Fermi level.", "The resistivity times λ is 15.1 × 10⁻¹⁶ Ω m² in the ab plane and 31.0 along c, with a harmonic mean of 18.2."]}, "run_times": {"this_property": ["r²SCAN single point with band energies (10 atoms, 256 k-points, bands at 50 k-points): 29 s on 4 vCPUs (AMD EPYC).", "r²SCAN single point with band energies, 2 runs (10 atoms, 256 k-points): 16 s (bands at 115 k-points) and 32 s (bands at 320 k-points) on 16 vCPUs (AMD EPYC).", "BoltzTraP2, band interpolation and Boltzmann transport, 2 runs (10 atoms, 10 bands): 6 s (50 irreducible k-points) and 8 s (115 irreducible k-points) on 4 vCPUs (AMD EPYC).", "Together these used 16 vCPU-minutes."]}}